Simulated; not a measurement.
{"formula": "Ca3Cd2O5", "space_group": "C2/m", "property": "electric field gradients and quadrupole couplings", "method": {"name": "r²SCAN", "program": "dft", "known_error": "In our tests on 74 crystals, 83 quadrupole couplings of various elements lay typically 10% from the measured ones, and within 25% four times in five, though small ones can be far off."}, "notes": ["The gradients are for atoms at rest. Vzz is the tensor's principal value of largest size. A coupling is the size of eQVzz/h, for the isotope's tabulated quadrupole moment Q (Stone, IAEA, INDC(NDS)-0833, 2021). A site's number counts its element's sites in the structure's order.", "The remaining notes are on the crystal's structure and ground state.", "The gap of an oxide of Zn, Cd, In or tetravalent Sn in r²SCAN is often half the real one."], "caution": "Some of these results are doubtful; see the notes after them.", "structure": {"cell": {"a": 10.58, "b": 4.764, "c": 10.652, "beta": 89.95}, "sites": [["Ca", "4i", 0.0492, 0, 0.3515], ["Ca", "4i", 0.1482, 0, 0.0495], ["Ca", "4i", 0.2496, 0, 0.7474], ["Cd", "4i", 0.3497, 0, 0.4487], ["Cd", "4i", 0.4489, 0, 0.1491], ["O", "4i", 0.0505, 0, 0.8493], ["O", "4i", 0.1508, 0, 0.5493], ["O", "4i", 0.248, 0, 0.2492], ["O", "4i", 0.349, 0, 0.9487], ["O", "4i", 0.4513, 0, 0.6497]], "relaxed_in": "r²SCAN", "starting_structure": "a calculated one from the Open Quantum Materials Database"}, "values": {"sites": {"Ca1": {"Vzz_1e21_V_per_m2": 0.27, "asymmetry": 0.75, "isotope": "43Ca", "quadrupole_coupling_size_MHz": 0.266, "highest_NQR_line_MHz": 0.054}, "Ca2": {"Vzz_1e21_V_per_m2": 0.188, "asymmetry": 0.66, "isotope": "43Ca", "quadrupole_coupling_size_MHz": 0.185, "highest_NQR_line_MHz": 0.038}, "Ca3": {"Vzz_1e21_V_per_m2": 0.124, "asymmetry": 0.56, "isotope": "43Ca", "quadrupole_coupling_size_MHz": 0.122, "highest_NQR_line_MHz": 0.025}, "Cd1": {"Vzz_1e21_V_per_m2": -2.25, "asymmetry": 0.28}, "Cd2": {"Vzz_1e21_V_per_m2": -1.1, "asymmetry": 0.5}, "O1": {"Vzz_1e21_V_per_m2": 6.34, "asymmetry": 0.04, "Vzz_axis": "along b (towards a neighbouring Cd)", "isotope": "17O", "quadrupole_coupling_size_MHz": 3.92, "highest_NQR_line_MHz": 1.18}, "O2": {"Vzz_1e21_V_per_m2": -4.87, "asymmetry": 0.85, "Vzz_axis": "towards a neighbouring Ca", "isotope": "17O", "quadrupole_coupling_size_MHz": 3.01, "highest_NQR_line_MHz": 0.817}, "O3": {"Vzz_1e21_V_per_m2": -3.25, "asymmetry": 0.05, "Vzz_axis": "along b (towards a neighbouring Ca)", "isotope": "17O", "quadrupole_coupling_size_MHz": 2.01, "highest_NQR_line_MHz": 0.603}, "O4": {"Vzz_1e21_V_per_m2": -3.38, "asymmetry": 0.02, "Vzz_axis": "along b (towards a neighbouring Ca)", "isotope": "17O", "quadrupole_coupling_size_MHz": 2.09, "highest_NQR_line_MHz": 0.628}, "O5": {"Vzz_1e21_V_per_m2": -4.8, "asymmetry": 0.84, "Vzz_axis": "along b (towards a neighbouring Ca)", "isotope": "17O", "quadrupole_coupling_size_MHz": 2.97, "highest_NQR_line_MHz": 0.807}}}, "ground_state": {"method": "r²SCAN", "program": "dft", "energy_above_hull_meV_per_atom": 0, "magnetic_order": "none"}, "notes_on_the_results": {"notes": ["By Löwdin's projections, O1's p orbital along the axis of Vzz holds 1.66 electrons, and the two across it 1.74 each on average; O2's p orbital along the axis of Vzz holds 1.77 electrons, and the two across it 1.70 each on average; O5's p orbital along the axis of Vzz holds 1.77 electrons, and the two across it 1.70 each on average. These counts move charge from anions to cations, so they compare only between sites with like neighbours, and to about 0.03 electron. In our tests an imbalance of under 0.2 electron followed the gradient poorly.", "Where the asymmetry is near 1, Vzz's sign and axis say little."]}, "run_times": {"this_property": ["r²SCAN single point with electric field gradients (20 atoms, 160 k-points): 6 s on 16 vCPUs (AMD EPYC).", "r²SCAN single point (20 atoms, 160 k-points): 16 s on 16 vCPUs (Intel Xeon).", "Together these used 5.9 vCPU-minutes."]}}